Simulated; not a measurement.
{"formula": "InGa2Sn2", "space_group": "P4/mbm", "property": "optical response and colour of a metal", "method": {"name": "r²SCAN", "program": "dft", "known_error": "In our tests on 21 metals, its reflectance near 633 nm missed the measured one by 4 percentage points in the median, but by 19 to 28 in copper, TiN and AuAl₂, and in an earlier test by 38 in VN."}, "notes": ["The spectrum is that of independent particles, without local fields or spin–orbit coupling. The free electrons' damping isn't calculated, but taken as 0.1 eV. The transitions between bands are smeared by 0.1 eV, and their lifetimes, which would smooth peaks and dips, are left out.", "A reflectance is a flat surface's at normal incidence, and the colour is that of its mirror reflection in daylight. They and ε are means over polarisations. The film is free-standing and has that mean ε, and the sunlight is AM1.5G. The sphere is far smaller than the wavelength, and a value for a range is a mean over photon energy.", "The lowest plasmon is taken as the first energy at which ε₁ rises through zero with an ε₂ under 2, or under 5 if that zero is sharp. The strongest peak of energy loss can lie far higher. Over 8 eV ε₁ often grazes zero, so the plasmon can be many eV wide, and another zero could have counted. Its energy hasn't been tested against measurement.", "The remaining notes are on the crystal's structure and ground state.", "r²SCAN puts grey tin, the reference for Sn, about 0.1 eV per atom too far below white tin, the metal (against the real difference in Mehl et al., arXiv:2010.07168). So a metal's formation energy can be about 0.1 eV too high for each Sn atom, as our fit to measured intermetallics also finds, with a wide scatter. That changes its energy above the hull only where elemental Sn is a competing phase."], "values": {"unscreened_plasma_energy_of_free_electrons_eV": 7.78, "least_unscreened_plasma_energy_over_polarisations_eV": 6.79, "polarisation_of_plasmon_and_onset": "along c", "lowest_plasmon_eV": 12.78, "interband_onset_eV": null, "reflectance_percent": {"450 nm": 87, "550 nm": 86, "633 nm": 86, "650 nm": 86}, "permittivity_at_633_nm": {"ε1": -43, "ε2": 26}, "interband_ε2": {"0.5 eV": 208, "0.75 eV": 113, "1 eV": 68, "1.25 eV": 60, "1.5 eV": 51, "2 eV": 24, "3 eV": 7.8, "5 eV": 1.7}, "plasmonic_quality_−ε1/ε2_at_633_nm": 1.6, "colour_CIELAB": {"L*": 94, "a*": 0, "b*": 0, "C*": 0}, "sunlight_absorbed_by_an_opaque_piece_percent": 14, "daylight_through_a_10_nm_film_percent": 10, "width_of_hyperbolic_range_eV": 0.0, "absorption_of_a_small_sphere_in_water_um2_per_um3": {"400 to 700 nm": 4.2, "700 to 1350 nm": 1.3}, "mean_interband_ε2_from_800_to_2500_nm": 90}, "structure": {"cell": {"a": 8.521, "c": 3.309}, "sites": [["In", "2a", 0, 0, 0], ["Ga", "4h", 0.1395, 0.6395, 0.5], ["Sn", "4g", 0.3449, 0.8449, 0]], "relaxed_in": "r²SCAN", "starting_structure": "a calculated one from the Alexandria database"}, "ground_state": {"method": "r²SCAN", "program": "dft", "energy_above_hull_meV_per_atom": 169, "magnetic_order": "none"}, "notes_on_the_results": {"notes": ["The free electrons' plasma energy is 7.78 eV (6.8 across c and 9.5 along c). The plasmon is given for light polarised along c, where the crystal conducts best. With the transitions between bands, the lowest plasmon lies at 12.78 eV, where that polarisation's ε₁ rises through zero and ε₂, with the free electrons' part, is 0.12.", "For light polarised along c, the ε₂ of the transitions between bands is already over 1 at 0.3 eV, the lowest energy that is looked at, so no onset is given. A clear window, in which it stays under 1 just above the plasmon, is looked for only where the plasmon lies under 5 eV.", "At 633 nm, depending on the polarisation, it reflects 84% across c and 91% along c, a contrast of 7 points.", "The absorption of a small sphere of it in water has no strong, clear peak between 0.5 and 5 eV, but rises to 52 μm² per μm³ by 5 eV. The sphere's plasmon needs ε₁ near −3.5 and a small ε₂."]}, "run_times": {"this_property": ["r²SCAN single point with independent-particle optics (10 atoms, 252 k-points, 63-point k-mesh for the optics, 140 bands, k·p interpolation between the k-points): 95 s on 4 vCPUs (Intel Xeon)."]}}